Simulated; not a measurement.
{"formula": "Ca2AgZnF8", "space_group": "P-1", "property": "Bader charges", "method": {"name": "r²SCAN, with Bader's analysis of the density", "program": "our DFT code", "known_error": "In our tests on over 100 crystals, our DFT code's and VASP's mean charges of an element differed by 0.01 e in the median, and by about 0.3 e at most, in perchlorates, where our DFT code's match a calculation with all the electrons."}, "notes": ["Sites are numbered by element in the order of the structure's list, and are given only where an element's atoms differ by 0.05 e or more.", "A Bader charge is not an oxidation state: in a salt it's usually smaller, and in an alloy it also counts how the atoms share the space.", "Our own script averages the atoms' charges, and gives any maximum of the density on a bond between two like atoms of a non-metal or metalloid to those atoms.", "The remaining notes are on the crystal's structure and ground state.", "r²SCAN can choose the wrong magnetic order, or give one to a crystal that really has none."], "caution": "The crystal's structure or ground state is in some doubt; see the notes after the results.", "values": {"mean_charges_e": {"Ag": 1.27, "Ca": 1.7, "Zn": 1.52, "F": -0.77}, "charges_of_unlike_sites_e": {"F1": -0.8, "F2": -0.75, "F3": -0.8, "F4": -0.74}, "mean_basin_volumes_Å3": {"Ag": 15.2, "Ca": 11.3, "Zn": 9.6, "F": 13.7}}, "structure": {"cell": {"a": 3.898, "b": 5.313, "c": 7.666, "alpha": 83.89, "beta": 89.34, "gamma": 83.41}, "sites": [["Ag", "1a", 0, 0, 0], ["Ca", "2i", 0.4995, 0.497, 0.2573], ["Zn", "1b", 0, 0, 0.5], ["F", "2i", 0.0469, 0.2468, 0.2914], ["F", "2i", 0.0508, 0.2421, 0.764], ["F", "2i", 0.4315, 0.7643, 0.4766], ["F", "2i", 0.4462, 0.7456, 0.9798]], "relaxed_in": "r²SCAN", "starting_structure": "a calculated one from the Alexandria database"}, "ground_state": {"method": "r²SCAN", "program": "our DFT code", "energy_above_hull_meV_per_atom": 54, "magnetic_order": "ferromagnetic", "kind_of_order_is_decided_in_this_method": false}, "notes_on_the_results": {"notes": ["The remaining notes are on the crystal's structure and ground state.", "The magnetic order is undecided, since the lowest states are too close to rank with confidence.", "The gap depends on the order: in r²SCAN and on the same k-points, another state, with opposed spins and no net moment, has a gap that is 0.09 eV wider.", "Without a U, the gap in r²SCAN of a compound with moments on an open d shell can be several times too narrow."]}, "run_times": {"this_property": ["Our DFT code, r²SCAN single point with Bader charges (12 atoms, 240 k-points, spin-polarised): 31 s on 16 vCPUs (AMD EPYC)."]}}